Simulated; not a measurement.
{"formula": "V2Pd8Pt", "space_group": "C2/m", "property": "plasma frequency and Fermi velocity", "method": {"name": "r²SCAN", "program": "The DFT code and BoltzTraP2 26.3.1", "known_error": "In our tests on 28 metals, its plasma frequencies missed the measured ones by 13% in the median and were mostly too high, most of all in the magnets Fe and FeSn, at 1.7 and 2.6 times the measured."}, "notes": ["BoltzTraP2 interpolated the bands from 7352 irreducible k-points. The sums over the Fermi surface are at 300 K, without spin–orbit coupling. The plasma frequency is Drude's, unscreened. All electrons are taken to have one mean free path λ, which isn't calculated. Correlations that make electrons heavier are left out.", "These are the figures of the magnetic order that is given, and can change much with that order.", "The remaining notes are on the crystal's structure and ground state.", "r²SCAN can give a metal moments that are too large, or that the real one lacks, and can choose the wrong order."], "values": {"plasma_frequency_eV": 3.28, "rms_fermi_velocity_1e5_m_per_s": 2.79, "resistivity_times_mean_free_path_1e-16_ohm_m2": 15.0, "lowest_plasma_frequency_eV": 2.91, "highest_plasma_frequency_eV": 3.52, "resistivity_times_mean_free_path_along_best_axis_1e-16_ohm_m2": 13.4, "resistivity_times_mean_free_path_along_worst_axis_1e-16_ohm_m2": 18.8, "spin_polarisation_of_current_percent": -18}, "structure": {"cell": {"a": 13.9, "b": 3.918, "c": 6.168, "beta": 105.99}, "sites": [["V", "4i", 0.2753, 0, 0.3565], ["Pd", "4i", 0.0981, 0, 0.4584], ["Pd", "4i", 0.1821, 0, 0.9129], ["Pd", "4i", 0.356, 0, 0.7985], ["Pd", "4i", 0.452, 0, 0.2711], ["Pt", "2a", 0, 0, 0]], "relaxed_in": "r²SCAN", "starting_structure": "a calculated one from the Alexandria database"}, "ground_state": {"method": "r²SCAN", "program": "dft", "energy_above_hull_meV_per_atom": 54, "magnetic_order": "ferromagnetic"}, "notes_on_the_results": {"notes": ["The plasma frequency is 3.52 eV at 5° from the normal to the ab plane, 3.39 along b and 2.91 at 5° from a, with a root mean square of 3.28.", "The resistivity times λ is 13.4 × 10⁻¹⁶ Ω m² along b, 13.9 at 2° from the normal to the ab plane and 18.8 at 2° from a, with a harmonic mean of 15.0.", "The mean plasma frequency is 2.11 eV for the majority spin and 2.52 eV for the minority spin, which add in squares. In these sums the two spins have 0.53 and 0.25 states per eV and atom, with root-mean-square velocities of 2.17 and 3.79 × 10⁵ m/s. With one relaxation time, the current's spin polarisation is 18%, in favour of the minority spin."]}, "run_times": {"this_property": ["r²SCAN single point with band energies, 34 runs (11 atoms, 640 k-points, spin-polarised): from 29 s (bands at 391 k-points) to 2.3 min (bands at 409 k-points) on 16 vCPUs, summing to 37 min.", "BoltzTraP2, band interpolation and Boltzmann transport, 4 runs (11 atoms, 16 bands): from 4 s (128 irreducible k-points) to 36 s (2,740 irreducible k-points) on 4 vCPUs (Intel Xeon), summing to 53 s.", "BoltzTraP2, band interpolation and Boltzmann transport (11 atoms, 16 bands, 7,352 irreducible k-points): 2.4 min on 32 vCPUs (AMD EPYC).", "Together these used 11 vCPU-hours."]}}